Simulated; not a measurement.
{"formula": "CaY2MoO6", "space_group": "P1", "property": "effective masses", "method": {"name": "r²SCAN+U without spin–orbit coupling or phonons, as the bare bands' conductivity masses, averaged over each edge's carriers at 300 K", "program": "The DFT code and BoltzTraP2 26.3.1"}, "notes": ["A carrier's mass is the harmonic mean over directions.", "The distance to the next band is the least at one k-point, among the states within 0.1 eV of the edge.", "The moments are held in their order, which a real crystal may have lost at 300 K. Another order, even of nearly the same energy, can halve or double a heavy mass.", "Values are capped at 50 mₑ. A heavier mass is only rough, and the interpolation's noise can make it far too light.", "These masses can depend strongly on the U, and with the same U two codes differed by a quarter in one of our tests. Real carriers in such a crystal may hop as small polarons, which are left out.", "The remaining notes are on the crystal's structure and ground state.", "The gap in r²SCAN+U may be too narrow, but a U on Mo or W can also open a gap in a crystal that is really a metal.", "r²SCAN+U can choose the wrong magnetic order, or give one to a crystal that really has none."], "caution": "Some of these results are doubtful; see the notes after them.", "structure": {"cell": {"a": 5.63, "b": 5.645, "c": 5.876, "alpha": 117.83, "beta": 90.37, "gamma": 119.49}, "sites": [["Ca", "1a", 0, 0, 0], ["Y", "1a", 0.2138, 0.4358, 0.6507], ["Y", "1a", 0.7241, 0.4449, 0.1681], ["Mo", "1a", 0.5152, 0.0247, 0.5377], ["O", "1a", 0.137, 0.5384, 0.331], ["O", "1a", 0.323, 0.2008, 0.8075], ["O", "1a", 0.4068, 0.1875, 0.3407], ["O", "1a", 0.5988, 0.9314, 0.8152], ["O", "1a", 0.7756, 0.9236, 0.3403], ["O", "1a", 0.8839, 0.4915, 0.8176]], "relaxed_in": "r²SCAN+U (U = 2.7 eV on Mo)", "starting_structure": "a calculated one from the Alexandria database"}, "values": {"electron_mass_mₑ": 7.7, "electron_masses_by_direction_mₑ": {"at 9° from c": 3.0, "at 8° from a": 20, "normal to the ac plane": "over 50"}, "electron_density_of_states_mass_mₑ": 10, "effective_density_of_conduction_states_at_300_K_per_cm3": 8.2e+20, "distance_to_the_next_conduction_band_of_its_spin_eV": 0.95, "hole_mass_mₑ": 16, "hole_masses_by_direction_mₑ": {"at 6° from the normal to the ab plane": 7.7, "at 18° from b": 22, "at 13° from a": "over 50"}, "hole_density_of_states_mass_mₑ": 14, "effective_density_of_valence_states_at_300_K_per_cm3": 1.3e+21, "distance_to_the_next_valence_band_of_its_spin_eV": 0.01}, "ground_state": {"method": "r²SCAN+U", "program": "dft", "energy_above_hull_meV_per_atom": 73, "magnetic_order": "antiferromagnetic"}, "notes_on_the_results": {"notes": ["Electrons: 2.96 mₑ at 9° from c, 19.6 at 8° from a and 6100 normal to the ac plane, with a harmonic mean of 7.72. Their density-of-states mass, with all bands and valleys, is 10.2 mₑ. At the edge's own wavevector, the next band of its spin lies 0.95 eV higher. Among the states within 0.1 eV of the edge, that vertical distance is no smaller.", "Holes: 7.70 mₑ at 6° from the normal to the ab plane, 21.8 at 18° from b and 68 at 13° from a, with a harmonic mean of 15.8. Their density-of-states mass, with all bands and valleys, is 13.7 mₑ. At the edge's own wavevector, the next band of its spin lies 0.13 eV lower. Among the states within 0.1 eV of the edge, that vertical distance falls to about 0.01 eV.", "The magnetic cell is twice as large as the crystal's primitive cell. That folds the bands, so the next band can be the same one, brought from another wavevector."], "on_the_method": {"known_error": "We have no test on magnets or on bands as narrow as its electrons' and holes', whose masses depend strongly on the functional and the U, and whose real carriers often hop as small polarons."}}, "run_times": {"this_property": ["r²SCAN+U single point with band energies, 5 runs (20 atoms, 196 k-points, spin-polarised): from 38 s (bands at 1 k-point) to 2.4 min (bands at 320 k-points) on 16 vCPUs (AMD EPYC), summing to 8.2 min.", "BoltzTraP2, band interpolation and Boltzmann transport (20 atoms, 6 bands, 364 irreducible k-points): 3 s on 4 vCPUs (AMD EPYC).", "Together these used 2.2 vCPU-hours."]}}